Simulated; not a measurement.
{"formula": "Nb3SeIBr3Cl3", "space_group": "P3m1", "property": "electric field gradients and quadrupole couplings", "method": {"name": "r²SCAN+rVV10", "program": "dft", "known_error": "In our tests on 74 crystals, 83 quadrupole couplings of various elements lay typically 10% from the measured ones, and within 25% four times in five, though small ones can be far off."}, "notes": ["The gradients are for atoms at rest. Vzz is the tensor's principal value of largest size. A coupling is the size of eQVzz/h, for the isotope's tabulated quadrupole moment Q (Stone, IAEA, INDC(NDS)-0833, 2021).", "Spin–orbit coupling is left out, which can move the gradients at and beside I. In our tests it moved some heavy elements' by next to nothing, and Bi's in Bi₂Se₃ by over half."], "caution": "Some of these results are doubtful; see the notes after them.", "values": {"sites": {"Nb": {"Vzz_1e21_V_per_m2": -9.82, "asymmetry": 0.08, "isotope": "93Nb", "quadrupole_coupling_size_MHz": 76.0, "highest_NQR_line_MHz": 12.7}, "Se": {"Vzz_1e21_V_per_m2": -2.46, "asymmetry": 0.0}, "I": {"Vzz_1e21_V_per_m2": -4.49, "asymmetry": 0.0, "isotope": "127I", "quadrupole_coupling_size_MHz": 74.6, "highest_NQR_line_MHz": 22.4}, "Br": {"Vzz_1e21_V_per_m2": 17.6, "asymmetry": 0.92, "isotope": "79Br", "quadrupole_coupling_size_MHz": 131, "highest_NQR_line_MHz": 74.3}, "Cl": {"Vzz_1e21_V_per_m2": -5.41, "asymmetry": 0.21, "Vzz_axis": "at 90° to its shortest bond (to Nb)", "isotope": "35Cl", "quadrupole_coupling_size_MHz": 10.7, "highest_NQR_line_MHz": 5.38}}}, "structure": {"cell": {"a": 7.133, "c": 6.388}, "sites": [["Nb", "3d", 0.1338, 0.8662, 0], ["Se", "1a", 0, 0, 0.2986], ["I", "1b", "1/3", "2/3", 0.739], ["Br", "3d", 0.502, 0.498, 0.22], ["Cl", "3d", 0.8375, 0.1625, 0.7574]], "relaxed_in": "r²SCAN+rVV10", "starting_structure": "a calculated one from the Open Quantum Materials Database"}, "ground_state": {"method": "r²SCAN+rVV10", "program": "dft", "energy_above_hull_meV_per_atom": 0, "magnetic_order": "none"}, "notes_on_the_results": {"notes": ["By Löwdin's projections, Cl's p orbital along the axis of Vzz holds 1.81 electrons, and the two across it 1.72 each on average. These counts move charge from anions to cations, so they compare only between sites with like neighbours, and to about 0.03 electron. In our tests an imbalance of under 0.2 electron followed the gradient poorly.", "Where the asymmetry is near 1, Vzz's sign and axis say little.", "The remaining notes are on the crystal's structure and ground state.", "At its size, the gap in r²SCAN+rVV10 is typically 20 to 40% too narrow, by our tests, and can be under half the real one."]}, "run_times": {"this_property": ["r²SCAN+rVV10 single point with electric field gradients (11 atoms, 162 k-points): 34 s on 4 vCPUs (Intel Xeon).", "r²SCAN+rVV10 single point (11 atoms, 162 k-points): 41 s on 4 vCPUs (Intel Xeon).", "Together these used 5.0 vCPU-minutes."]}}